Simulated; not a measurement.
{"material": "amorphous SiO₂/largely crystalline HfO₂ with an oxide layer of 75% Ba and 25% W", "family": "dipole layers between amorphous silica and largely crystalline hafnia", "design": {"dopant": "W", "codopant": "Ba", "share": 75}, "added_cations_1e14_per_cm2": {"Ba": 5.44, "W": 1.81}, "method": "Learned potentials made this structure. NEP89 quenched the two films, and PET-MAD relaxed them, and then, with every mass set to 25 u, melted the middle of the stack at 5000 K, held it at 3200 K for 4.5 ps, cooled it to 1400 K in 9 ps and then to 100 K, and relaxed it. r²SCAN at 500 eV (PAW, Γ point, dipole correction) then relaxed it for up to 12 steps, towards 0.12 eV/Å. Atoms tagged 0 stayed where the potentials put them, and those tagged 2 moved as one body. The undoped stacks' and crystalline oxides' values were calculated beforehand in the DFT code, with the same PAW files. A threshold shift is the vacuum step of a blank, which is the same stack with a layer of HfO₂, less this stack's.", "check_against_measurements": "This method missed its check: for six elements, differences between mean shifts were 0.32 V off, where 0.25 was allowed and predicting no change gives 0.44. That supports a large change's direction, and not its size. The other quantities are unchecked. No measured shift was compared for Ba. No measured shift was compared for W.", "limits": "There is no silicon channel, gate metal or fixed charge, and the layer was put at the interface by hand. The potentials have no explicit long-range electrostatics. PET-MAD's energies favour large dipoles more than r²SCAN's do, so it probably exaggerates differences between layers. The slab's free faces can set its gap. The melt's height is fixed by an assumed volume for each oxide, which the added thickness mostly repeats.", "note": "This is one small glass. Its step scatters from glass to glass by 0.6 to 1.2 V, depending on the layer, so only the mean of many is a prediction. A state's shares are as the DFT code divides it among the atoms, and another division would give other shares.", "zero_of_the_shifts": "The blank only adds HfO₂ to HfO₂, which should shift nothing, yet its vacuum step lies 0.26 ± 0.05 V from that of the stack with no layer, for an unknown cause. So the zero of these shifts is unsure by about that much, and those from the blank were mostly more negative than the measured ones.", "threshold_shift_of_all_cells_V": {"mean": -1.109, "standard_error": 0.077, "cells": 126, "mean_from_the_stack_with_no_layer": -0.844}, "r2SCAN": {"vacuum_step_hafnia_less_silica_eV": -0.497, "slab_gap_eV": 3.692, "highest_filled_state_shares": {"O": 0.94, "Si": 0.0, "Hf": 0.02, "Ba": 0.03, "W": 0.0}, "lowest_empty_state_shares": {"O": 0.42, "Si": 0.0, "Hf": 0.04, "Ba": 0.04, "W": 0.5}, "threshold_shift_V": -1.096, "largest_force_left_eV_per_angstrom": 0.129, "dopants": {"Ba": {"effective_coordination_number": 5.24, "oxygen_bond_angstrom": 2.7, "share_of_its_oxygens_on_Si": 0.32, "share_of_its_oxygens_on_Hf": 0.52}, "W": {"effective_coordination_number": 4.05, "oxygen_bond_angstrom": 1.802, "share_of_its_oxygens_on_Si": 0.0, "share_of_its_oxygens_on_Hf": 0.5}}, "Si_O_Si_bridges": 46, "oxygens_on_one_Si": 4, "O_O_bonds": 0}, "structure_from_the_learned_potentials": {"cell_angstrom": [10.5, 10.5, 30.0], "elements": "O O O Si O Si O Si O O O Si Si O Si O Si O O Si O O O Si Si O O O Si Si O Si O Si O Si O Si O Si O O Si O Si O O O O Si O O O O O O O O O O Si O Si O Si O O O O O Si O O O O O Hf O Hf Hf Hf Hf O O O O Hf O O Hf O O Hf O O Hf O O Hf O O O Hf O O O O Hf O Hf Hf O O O Hf O Hf O Hf O Hf O O Hf O O O O O O O O O O Hf Hf O Hf O Hf O O Hf O O Ba O O O O Ba Ba Ba W W O O O O O Ba O Ba O", "tags": "00010110010111000001011011011100011010101001101101001010110000110101000111112111221121212222221222112111212122122211121211122221211211212212211211111111111111111111", "positions_angstrom": [[5.747, 2.725, 7.71], [1.735, 3.892, 5.741], [0.318, 4.396, 7.888], [6.274, 3.069, 9.17], [6.294, 5.914, 7.57], [5.098, 3.872, 11.761], [8.807, 2.299, 11.741], [0.259, 4.372, 6.26], [9.318, 0.576, 5.48], [8.084, 5.958, 12.404], [5.131, 6.697, 5.474], [0.13, 8.413, 13.315], [0.364, 4.929, 9.419], [0.891, 1.942, 12.395], [8.843, 1.992, 6.14], [10.344, 5.91, 5.857], [7.461, 5.685, 8.672], [9.013, 8.357, 6.12], [1.593, 8.544, 7.844], [6.788, 9.28, 11.021], [6.5, 4.325, 5.519], [5.606, 9.154, 9.918], [9.902, 9.527, 12.304], [5.953, 2.95, 6.121], [1.578, 7.854, 9.323], [6.478, 8.022, 12.041], [3.918, 0.04, 8.706], [9.656, 5.651, 10.302], [9.623, 5.739, 11.942], [4.238, 8.963, 9.07], [9.634, 3.344, 5.65], [9.035, 6.769, 6.322], [1.346, 0.962, 8.512], [10.382, 2.91, 11.719], [3.823, 3.668, 12.648], [6.416, 5.857, 5.941], [0.345, 8.528, 10.104], [2.049, 9.017, 6.361], [6.895, 1.776, 9.901], [10.226, 0.905, 8.543], [6.976, 6.434, 10.018], [4.352, 7.884, 7.813], [3.193, 3.701, 6.469], [1.454, 6.204, 9.389], [6.764, 6.475, 11.614], [0.735, 9.336, 5.504], [3.021, 8.313, 9.974], [5.582, 5.458, 12.086], [9.304, 1.963, 7.709], [7.31, 1.763, 11.474], [8.743, 6.346, 7.894], [9.842, 10.011, 7.816], [10.176, 4.347, 12.539], [4.4, 3.028, 5.556], [8.234, 9.035, 10.333], [3.531, 5.275, 6.95], [5.11, 3.706, 10.124], [0.469, 3.511, 10.252], [7.236, 1.981, 5.805], [2.794, 10.474, 6.468], [9.833, 9.723, 6.216], [7.792, 6.409, 5.366], [9.74, 9.549, 10.694], [6.921, 0.199, 11.874], [3.943, 6.858, 6.577], [9.86, 0.566, 10.09], [7.516, 4.09, 8.989], [0.068, 6.914, 12.522], [2.828, 7.73, 5.763], [3.059, 2.506, 7.592], [2.815, 0.906, 7.821], [6.296, 9.909, 17.018], [9.581, 0.286, 20.392], [2.253, 2.8, 21.009], [9.258, 5.489, 20.699], [0.295, 7.974, 18.947], [0.54, 5.57, 24.203], [5.834, 6.938, 16.779], [9.311, 4.044, 19.268], [9.128, 9.171, 19.268], [2.291, 8.234, 23.099], [7.539, 5.571, 24.203], [5.61, 5.405, 20.419], [7.621, 7.786, 18.847], [7.54, 6.823, 22.62], [5.764, 7.968, 20.89], [9.289, 8.234, 23.102], [2.209, 0.365, 20.085], [7.537, 4.099, 22.816], [5.786, 2.983, 23.106], [0.538, 9.349, 22.816], [9.288, 4.423, 24.631], [7.54, 0.318, 24.209], [7.537, 1.572, 22.628], [3.492, 0.726, 16.14], [0.539, 0.317, 24.21], [5.794, 9.671, 24.631], [2.289, 4.421, 24.633], [0.657, 1.478, 20.569], [9.521, 9.685, 17.428], [7.542, 9.352, 22.812], [9.432, 3.967, 17.048], [7.44, 6.518, 20.455], [7.715, 2.573, 18.997], [5.784, 1.615, 24.582], [0.644, 5.015, 15.114], [2.287, 6.863, 24.571], [0.556, 6.708, 20.467], [5.789, 6.866, 24.573], [4.038, 5.57, 24.202], [5.967, 3.753, 19.119], [4.036, 4.097, 22.813], [9.287, 9.669, 24.634], [9.29, 1.613, 24.582], [5.89, 9.051, 18.733], [6.296, 1.532, 15.172], [2.196, 4.055, 19.189], [2.286, 1.611, 24.584], [5.249, 1.149, 16.777], [5.786, 4.425, 24.628], [3.909, 1.428, 20.437], [5.875, 2.419, 20.863], [2.333, 5.479, 20.595], [2.287, 2.98, 23.108], [0.539, 6.822, 22.618], [4.039, 6.823, 22.618], [2.291, 9.668, 24.629], [5.65, 3.15, 17.265], [9.291, 6.864, 24.575], [7.244, 10.158, 19.796], [3.717, 5.444, 18.414], [0.539, 1.57, 22.626], [7.563, 5.091, 18.866], [4.168, 7.936, 18.707], [9.287, 2.982, 23.107], [3.962, 6.792, 20.43], [4.036, 1.572, 22.626], [5.792, 8.234, 23.099], [9.237, 7.974, 21.018], [4.041, 0.318, 24.209], [4.044, 9.35, 22.815], [9.32, 2.78, 21.006], [7.747, 1.384, 20.564], [0.539, 4.097, 22.816], [4.753, 0.307, 18.988], [8.486, 0.096, 15.336], [6.331, 2.844, 12.25], [1.682, 8.714, 13.511], [2.297, 7.94, 20.994], [3.954, 2.966, 19.209], [6.359, 3.963, 14.954], [2.579, 0.813, 13.694], [2.571, 6.005, 13.524], [0.493, 3.611, 16.186], [4.151, 6.428, 16.886], [0.52, 2.702, 19.012], [0.476, 5.282, 18.853], [4.111, 5.236, 15.549], [2.03, 3.625, 17.089], [9.716, 8.337, 14.631], [9.542, 6.964, 16.739], [0.317, 2.079, 15.332], [2.149, 9.62, 17.741], [2.936, 7.558, 16.241]]}, "structure_after_r2SCAN": {"cell_angstrom": [10.5, 10.5, 30.0], "elements": "O O O Si O Si O Si O O O Si Si O Si O Si O O Si O O O Si Si O O O Si Si O Si O Si O Si O Si O Si O O Si O Si O O O O Si O O O O O O O O O O Si O Si O Si O O O O O Si O O O O O Hf O Hf Hf Hf Hf O O O O Hf O O Hf O O Hf O O Hf O O Hf O O O Hf O O O O Hf O Hf Hf O O O Hf O Hf O Hf O Hf O O Hf O O O O O O O O O O Hf Hf O Hf O Hf O O Hf O O Ba O O O O Ba Ba Ba W W O O O O O Ba O Ba O", "tags": "00010110010111000001011011011100011010101001101101001010110000110101000111112111221121212222221222112111212122122211121211122221211211212212211211111111111111111111", "positions_angstrom": [[5.747, 2.725, 7.71], [1.735, 3.892, 5.741], [0.318, 4.396, 7.888], [6.272, 3.074, 9.171], [6.294, 5.914, 7.57], [5.106, 3.914, 11.724], [8.75, 2.324, 11.7], [0.259, 4.372, 6.26], [9.318, 0.576, 5.48], [8.194, 6.158, 12.384], [5.131, 6.697, 5.474], [0.456, 8.405, 13.157], [0.394, 4.921, 9.425], [0.749, 1.924, 12.497], [8.843, 1.992, 6.14], [10.344, 5.91, 5.857], [7.461, 5.685, 8.672], [9.013, 8.357, 6.12], [1.593, 8.544, 7.844], [6.781, 9.29, 11.014], [6.5, 4.325, 5.519], [5.626, 9.16, 9.879], [10.049, 9.503, 12.267], [5.953, 2.95, 6.121], [1.59, 7.838, 9.315], [6.416, 8.038, 12.017], [3.918, 0.04, 8.706], [9.685, 5.659, 10.281], [9.716, 5.797, 11.915], [4.244, 8.963, 9.062], [9.634, 3.344, 5.65], [9.035, 6.769, 6.322], [1.346, 0.962, 8.512], [10.323, 2.927, 11.752], [3.749, 3.748, 12.478], [6.416, 5.857, 5.941], [0.33, 8.505, 10.045], [2.049, 9.017, 6.361], [6.858, 1.772, 9.905], [10.226, 0.905, 8.543], [7.009, 6.459, 10.007], [4.352, 7.884, 7.813], [3.193, 3.701, 6.469], [1.484, 6.192, 9.362], [6.819, 6.519, 11.603], [0.735, 9.336, 5.504], [3.031, 8.307, 9.963], [5.691, 5.451, 12.073], [9.304, 1.963, 7.709], [7.258, 1.761, 11.491], [8.743, 6.346, 7.894], [9.842, 10.011, 7.816], [10.022, 4.353, 12.57], [4.4, 3.028, 5.556], [8.249, 9.032, 10.382], [3.531, 5.275, 6.95], [5.12, 3.76, 10.086], [0.486, 3.527, 10.305], [7.236, 1.981, 5.805], [2.794, 10.474, 6.468], [9.833, 9.723, 6.216], [7.792, 6.409, 5.366], [9.771, 9.541, 10.685], [6.872, 0.198, 11.855], [3.943, 6.858, 6.577], [9.867, 0.562, 10.084], [7.516, 4.09, 8.989], [0.281, 6.887, 12.417], [2.828, 7.73, 5.763], [3.059, 2.506, 7.592], [2.815, 0.906, 7.821], [7.256, 10.213, 16.569], [10.43, 0.454, 20.088], [3.086, 2.979, 20.533], [10.124, 5.677, 20.237], [1.123, 8.101, 18.469], [1.419, 5.729, 23.747], [6.691, 7.534, 16.538], [10.139, 4.208, 18.845], [10.03, 9.405, 18.858], [3.17, 8.393, 22.642], [8.418, 5.73, 23.747], [6.515, 5.587, 20.039], [8.548, 8.002, 18.405], [8.42, 6.982, 22.164], [6.655, 8.154, 20.42], [10.168, 8.393, 22.645], [3.046, 0.551, 19.609], [8.417, 4.258, 22.36], [6.666, 3.142, 22.649], [1.418, 9.508, 22.36], [10.167, 4.582, 24.174], [8.42, 0.477, 23.753], [8.416, 1.731, 22.172], [4.387, 0.886, 15.592], [1.418, 0.476, 23.754], [6.673, 9.83, 24.175], [3.168, 4.579, 24.177], [1.504, 1.67, 20.08], [10.602, 10.165, 17.173], [8.421, 9.51, 22.356], [10.184, 4.079, 16.677], [8.315, 6.722, 20.016], [8.553, 2.781, 18.594], [6.663, 1.774, 24.126], [1.406, 4.932, 14.796], [3.167, 7.022, 24.115], [1.434, 6.887, 20.009], [6.668, 7.024, 24.117], [4.917, 5.729, 23.745], [6.802, 3.948, 18.706], [4.915, 4.256, 22.357], [10.166, 9.828, 24.178], [10.17, 1.772, 24.126], [6.774, 9.216, 18.188], [7.255, 1.774, 14.722], [3.118, 4.233, 18.761], [3.166, 1.769, 24.128], [6.128, 1.362, 16.266], [6.666, 4.584, 24.171], [4.778, 1.557, 19.967], [6.728, 2.577, 20.422], [3.236, 5.679, 20.11], [3.166, 3.139, 22.652], [1.418, 6.981, 22.162], [4.919, 6.982, 22.162], [3.171, 9.827, 24.173], [6.538, 3.325, 16.843], [10.171, 7.022, 24.119], [8.116, 10.357, 19.279], [4.79, 5.605, 18.024], [1.418, 1.729, 22.17], [8.415, 5.309, 18.4], [4.967, 8.153, 18.289], [10.166, 3.141, 22.651], [4.855, 7.0, 20.004], [4.915, 1.73, 22.17], [6.671, 8.393, 22.643], [10.138, 8.154, 20.573], [4.92, 0.476, 23.753], [4.923, 9.509, 22.359], [10.218, 2.956, 20.532], [8.601, 1.543, 20.12], [1.418, 4.256, 22.36], [5.601, 0.462, 18.51], [9.443, 0.358, 15.024], [6.26, 2.836, 12.23], [2.009, 8.744, 13.187], [3.164, 8.118, 20.543], [4.83, 3.108, 18.769], [7.546, 4.154, 14.67], [3.03, 1.242, 13.374], [3.217, 6.345, 13.495], [1.381, 3.686, 16.051], [5.094, 6.734, 16.566], [1.391, 2.862, 18.423], [1.348, 5.412, 18.397], [5.312, 5.614, 15.198], [3.051, 3.937, 16.693], [10.194, 8.351, 14.556], [10.178, 6.914, 16.533], [1.327, 2.096, 15.298], [2.903, 9.845, 17.245], [3.697, 7.631, 15.898]]}, "run_times": ["melt and quench of 2 cells with the learned potential PET-MAD, 64 runs (164 atoms): 1,806 to 5,911 s each on 4 vCPUs (AMD EPYC, Intel Xeon).", "r²SCAN relaxation, 127 runs (164 atoms): 127 to 850 s each on 16 vCPUs (AMD EPYC, Intel Xeon).", "HSE06 single point, 4 runs (164 atoms): 457 to 719 s each on 16 vCPUs (AMD EPYC)."]}